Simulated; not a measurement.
{"formula": "K2PmBiSe4", "space_group": "P2/m", "property": "band gap", "method": {"name": "HSE06, without phonons or spin–orbit coupling, but for the values that name the coupling", "program": "Our DFT code (and our DFT code for the ground state's spin–orbit coupling)", "known_error": "In our tests on 56 compounds of Tl, Pb or Bi, HSE06 without spin–orbit coupling missed the measured gap by 0.5 eV on average, and was usually too wide."}, "notes": ["Real 4f levels can lie within the gap, and absorb light below it.", "In our tests on 16 gaps under 4 eV, HSE06 with the coupling was 0.2 eV narrower than measured on average, and it can be 1 eV narrower in an ionic crystal.", "Coordinates of k are in the reciprocal axes of the conventional cell.", "The remaining notes are on the crystal's structure and ground state.", "Pm is calculated as trivalent, with its 4f electrons held in the core, so their moment and levels are left out. Its PAW file is pslibrary's, regenerated with an added f projector that was set by agreement with VASP."], "values": {"band_gap_eV": 2.5, "gap_type": "indirect", "valence_top_at": "zone-boundary point k = (0, 0.5, 0)", "conduction_bottom_at": "zone-boundary point k = (0, 0, 0.5)", "least_direct_gap_eV": 2.56, "least_direct_gap_at": "zone-boundary point k = (0.5, 0, 0)", "band_gap_with_spin_orbit_eV": 2.01, "least_direct_gap_with_spin_orbit_eV": 2.04}, "structure": {"cell": {"a": 7.419, "b": 4.27, "c": 7.968, "beta": 107.97}, "sites": [["K", "1a", 0, 0, 0], ["K", "1e", 0.5, 0.5, 0], ["Pm", "1f", 0, 0.5, 0.5], ["Bi", "1g", 0.5, 0, 0.5], ["Se", "2m", 0.2372, 0, 0.7135], ["Se", "2n", 0.2608, 0.5, 0.2851]], "relaxed_in": "r²SCAN+rVV10", "starting_structure": "a calculated one from the Alexandria database"}, "ground_state": {"method": "r²SCAN+rVV10", "program": "Our DFT code, and our DFT code for spin–orbit coupling", "energy_above_hull_meV_per_atom": 1, "band_gap_eV": 2.22, "band_gap_with_spin_orbit_eV": 1.72, "magnetic_order_without_4f_moments": "none"}, "notes_on_the_results": {"notes": ["The gap with spin–orbit coupling is HSE06's, less the 0.49 eV that the coupling takes from the gap in r²SCAN+rVV10 on this structure. That is only an estimate. The least direct gap with it is estimated in the same way. HSE06 itself wasn't run with the coupling, which the build that ran it can't add with 4f electrons in the core.", "The remaining notes are on the crystal's structure and ground state.", "The earlier builds can't add it with PAW files that hold 4f electrons in the core. The two runs' gaps are 1.72 eV with the coupling and 2.22 eV without it, and the gap that is given adds that change to the ground state's own."]}, "run_times": {"this_property": ["Our DFT code, HSE06 single point with band energies (8 atoms, 48 k-points, bands at 4 k-points): 93 s on 16 vCPUs (Intel Xeon)."]}}